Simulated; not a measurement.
{"material": "amorphous Si₆₇H₂₃N₁₀ at 2.330 g/cm³", "family": "covalent amorphous films", "design": {"base": "Si", "second": "N", "second_percent": 10, "third": "H", "third_percent": 23, "fourth": null, "fourth_percent": 0, "packing": 101}, "nominal_atomic_percent": {"H": 23.0, "N": 10.0, "Si": 67.0}, "method": "Learned potentials (NEPs) cooled 6 melts of about 120 atoms (starting temperature 2700 to 3100 K) at 5.8 to 25 K/ps, at the design's density. Of several coolings of each, the amorphous one of lowest energy was annealed by the learned potential PET-MAD. The amorphous ones were 6 from NEP89. r²SCAN+rVV10 then relaxed each glass's atoms at 0 K. Springs hindered gas molecules from forming while it was hot, and where there is Si they also hinder any O from bonding to C or H. The density is an input. So fast a quench leaves far more dangling bonds than a real film has, and the composition may really crystallise or unmix. VASP then calculated the cells in r²SCAN+rVV10 at one k-point, without spin. A learned potential proposes how the ions follow a strain or a field, and directions in which it slides are pinned. That can leave one cell's modulus a fifth too high. The moduli are Voigt's averages, an upper bound. Neighbours are counted within 0.4 Å of the sum of their covalent radii but not across four-membered rings, and their means are over the atoms other than hydrogen. The mean bond length averages each kind of bond's median, and leaves out bonds to hydrogen. The formation energy is from the elements' crystals and molecules, with no correction. The electrons' responses are plain r²SCAN's. The spectrum is of independent electrons on a finer mesh, with the empty bands raised by HSE06's shift. The index is at 633 nm, from ε∞ in a finite field, with that spectrum's dispersion.", "check_against_measurements": {"summary": "Against measurements on deposited films, at their measured densities, this method's mean error, and its root-mean-square error in a change, were: Young's modulus 15% high and 31% (9 cases, and 4 with no value); index 31% high and 76% (10 cases, and 7 with no value); dielectric constant κ 4% low and 23% (13 cases, and 1 with no value). Over amorphous materials of all sorts, they were 1% high and 2% for 50 bond lengths, and 1% high and 13% for 53 coordination numbers. The index did no better than predicting no change. No formation energy or thermal conductivity was compared.", "properties": {"Young's modulus": {"bar": "missed, with an error in a change of 31%, against a bar of 22% and 143% for predicting no change", "least_change_taken_as_resolved": "37%"}, "dielectric constant κ": {"bar": "missed, with an error in a change of 23%, against a bar of 15% and 40% for predicting no change", "least_change_taken_as_resolved": "27%"}, "mean bond length": {"bar": "missed, with an error in a change of 2.7% among films, against a bar of 2% and 22% for predicting no change", "least_change_taken_as_resolved": "4%"}, "mean coordination number": {"bar": "missed, with an error in a change of 13% (15% among films), against a bar of 10% and 69% for predicting no change", "least_change_taken_as_resolved": "17%"}}, "failed": {"refractive index": "an error in a change of 76%, against a bar of 3.5% and 18% for predicting no change"}}, "density_g_per_cm3": {"mean": 2.33, "standard_error": 0.0, "cells": 6}, "youngs_modulus_gpa": {"mean": 103.837, "standard_error": 2.335, "cells": 6}, "refractive_index": {"mean": 3.693, "standard_error": 0.006, "cells": 2}, "static_dielectric_constant": {"mean": 13.584, "standard_error": 1.731, "cells": 2}, "mean_coordination": {"mean": 3.867, "standard_error": 0.011, "cells": 6}, "mean_bond_length_angstrom": {"mean": 2.209, "standard_error": 0.004, "cells": 6}, "formation_energy_ev_per_atom": {"mean": 0.043, "standard_error": 0.006, "cells": 6}, "pressure_gpa": {"mean": 4.004, "standard_error": 0.418, "cells": 6}, "neighbours": {"H": {"N": {"number": 0.048, "median_distance_angstrom": 1.019}, "Si": {"number": 0.964, "median_distance_angstrom": 1.487}}, "N": {"H": {"number": 0.111, "median_distance_angstrom": 1.019}, "Si": {"number": 2.931, "median_distance_angstrom": 1.743}}, "Si": {"H": {"number": 0.331, "median_distance_angstrom": 1.487}, "N": {"number": 0.437, "median_distance_angstrom": 1.743}, "Si": {"number": 3.222, "median_distance_angstrom": 2.336}}}, "notes_on_the_results": {"remarks": ["Cell 1 gave no response to a field. Its gap in r²SCAN is under 0.25 eV, which is too narrow for a finite field.", "Cell 4 gave no response to a field. Its gap in r²SCAN is under 0.25 eV, which is too narrow for a finite field.", "HSE06's highest filled and lowest empty levels at Γ, which may be a defect's, lie 0.31, 0.54, 1.24, 0.28 eV apart in the cells. It puts the six levels on each side of the gap 0.38 eV further apart, on average, than r²SCAN does.", "The cells' own indices are 3.688, 3.700.", "These cells' mean spectrum absorbs at the index's wavelength (α is about 100,000 cm⁻¹), so that figure is the real part."]}, "run_times": ["melt and quenches on learned NEPs in LAMMPS, and an anneal on PET-MAD-S 1.6, 6 runs (116 to 121 atoms): 4,303 to 4,637 s each on 4 vCPUs (AMD EPYC).", "r²SCAN+rVV10 relaxation in VASP, 6 runs (116 to 121 atoms): 503 to 1,344 s each on 16 vCPUs (AMD EPYC).", "r²SCAN response to a field in VASP, with no result, 2 runs: 96 to 103 s each on 16 vCPUs (AMD EPYC, Intel Xeon).", "r²SCAN+rVV10 elastic constants in VASP, 6 runs (116 to 121 atoms): 843 to 1,782 s each on 16 vCPUs (AMD EPYC, Intel Xeon).", "HSE06 levels in VASP, 4 runs (116 to 121 atoms): 89 to 127 s each on 16 vCPUs (AMD EPYC).", "r²SCAN optical spectrum in VASP, 4 runs (116 to 121 atoms): 539 to 863 s each on 16 vCPUs (AMD EPYC).", "r²SCAN response to a field in VASP, 2 runs (121 atoms): 820 to 2,437 s each on 16 vCPUs (Intel Xeon).", "r²SCAN+rVV10 force constants in VASP, 2 runs (121 atoms): 542 to 817 s each on 16 vCPUs (AMD EPYC, Intel Xeon)."]}